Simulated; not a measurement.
{"formula": "CaAt2", "space_group": "P-3m1", "property": "effective masses", "method": {"name": "r²SCAN+rVV10 without spin–orbit coupling or phonons, as the bare bands' conductivity masses, averaged over each edge's carriers at 300 K", "program": "The DFT code and BoltzTraP2 26.3.1", "known_error": "Without spin–orbit coupling, masses in compounds of Tl, Pb, Bi, Po or At can be far off, and in our tests on two lead chalcogenides were about four times the measured ones or more."}, "notes": ["A carrier's mass is the harmonic mean over directions.", "The distance to the next band is the least at one k-point, among the states within 0.1 eV of the edge.", "Spin–orbit coupling on its heavy atoms can change the masses markedly.", "The remaining notes are on the crystal's structure and ground state.", "Nearly all the compounds of At from which the hull is built are copies of like elements' compounds, so a missing competing phase is likelier than usual.", "Spin–orbit coupling, left out unless a result names it, is strong in At. In our r²SCAN tests it raised four astatides' formation energies by 0.2 eV per At atom, lowered KAtF₄'s by as much, and narrowed the astatides' gaps by up to 0.9 eV.", "The gap in r²SCAN+rVV10 is typically 20 to 30% too narrow, by our tests.", "With spin–orbit coupling a gap in r²SCAN+rVV10 is usually too narrow, so it needn't be nearer the real one than the gap without."], "caution": "Some of these results are doubtful; see the notes after them.", "structure": {"cell": {"a": 4.548, "c": 7.207}, "sites": [["Ca", "1a", 0, 0, 0], ["At", "2d", "1/3", "2/3", 0.2598]], "relaxed_in": "r²SCAN+rVV10", "starting_structure": "a guess, made by putting other elements into another crystal's structure, with its cell estimated from like compounds, by learned potentials and a fit to DFT's volumes"}, "values": {"electron_mass_mₑ": 0.7, "electron_masses_by_direction_mₑ": {"in the ab plane": 0.51, "along c": 2.9}, "electron_density_of_states_mass_mₑ": 2.2, "effective_density_of_conduction_states_at_300_K_per_cm3": 8.4e+19, "conduction_bottom_at": "M", "distance_to_the_next_conduction_band_eV": 0.9, "hole_mass_mₑ": 0.75, "hole_masses_by_direction_mₑ": {"in the ab plane": 1.5, "along c": 0.37}, "hole_density_of_states_mass_mₑ": 0.91, "effective_density_of_valence_states_at_300_K_per_cm3": 2.2e+19, "valence_top_at": "Γ", "distance_to_the_next_valence_band_eV": 0.07}, "ground_state": {"method": "r²SCAN+rVV10", "program": "dft", "energy_above_hull_meV_per_atom": 0, "magnetic_order": "none"}, "notes_on_the_results": {"notes": ["HSE06 puts the conduction bottom at Γ, so the electrons' masses may differ from these."]}, "run_times": {"this_property": ["r²SCAN+rVV10 single point with band energies, 6 runs (3 atoms, 100 k-points): from 6 s (bands at 54 k-points) to 16 s (bands at 320 k-points) on 4 vCPUs (AMD EPYC), summing to 77 s.", "BoltzTraP2, band interpolation and Boltzmann transport (3 atoms, 4 bands, 780 irreducible k-points): 28 s on 4 vCPUs (Intel Xeon).", "Together these used 7.0 vCPU-minutes."]}}